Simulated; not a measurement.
{"formula": "SrCa3Ge2", "space_group": "Pmc2_1", "property": "point defect", "of": {"defect": "La on Ca's site", "site": ["Ca", "2b", 0.5, 0.4262, 0.0429]}, "method": {"name": "HSE06 supercell at one k-point, with the atoms held where r²SCAN left them after a search in PBEsol, and corrected for its size", "program": "VASP 6.6.1, with our DFT code for the band gap and the permittivities, and pydefect 0.10.1 for the correction"}, "notes": ["Where La has a partly filled d or f shell, its levels are less sure, since its structures and spins come from semilocal functionals, and a hybrid too can misplace such a shell.", "Only the nearest neighbours are listed, so longer bonds may be left out."], "caution": "Some of these results are doubtful; see the notes after them.", "values": {"host_band_gap_eV": 0.82, "stable_charges": null, "transition_levels": [{"charges": "+1/0", "above_valence_band_eV": null, "below_conduction_band_eV": null}]}, "structure": {"cell": {"a": 4.894, "b": 9.051, "c": 7.909}, "sites": [["Sr", "2a", 0, 0.071, 0], ["Ca", "2a", 0, 0.33, 0.3693], ["Ca", "2b", 0.5, 0.1798, 0.6684], ["Ca", "2b", 0.5, 0.4262, 0.0429], ["Ge", "2a", 0, 0.3563, 0.7557], ["Ge", "2b", 0.5, 0.1489, 0.2795]], "relaxed_in": "r²SCAN", "starting_structure": "a calculated one from the Alexandria database"}, "ground_state": {"method": "r²SCAN", "program": "our DFT code", "energy_above_hull_meV_per_atom": 6, "magnetic_order": "none"}, "notes_on_the_results": {"notes": ["Charges from +1 to −3 were calculated, in a supercell of 48 atoms whose images lie 12.0 Å apart. There, at one mean-value k-point, away from Γ, VASP relaxed 21 defect structures with PBEsol, and then, with r²SCAN, the best at each charge that the defect held. A relaxation stops, often at its first step in the second functional, once it is predicted to gain under 4 meV more in the first or 8 meV in the second, and that gain is counted. One that runs out of steps may have up to 50 meV left. The size correction (after Kumagai and Oba) uses a static permittivity of 23 to 26 by axis. Of three sites it is on the one that is lowest at a charge of +1, by 0.01 and 0.04 eV in PBEsol. Its other charges were started only there, and on another site its levels may differ.", "VASP then ran HSE06 on three of the defect's structures and on the perfect cell, with the atoms held. Those are the states that were stable in r²SCAN or might become so, with any other spin that lay lowest in PBEsol but that neither of the two could hold, and the hybrid hasn't tested any other charge. The valence-band top is the perfect cell's highest level, moved by r²SCAN's step from its k-point to the true top, and the gap of 0.8 eV is HSE06's by our DFT code.", "The study in r²SCAN has these doubts. At a charge of 0 the electron settles on La, whose empty 4f levels r²SCAN puts too low, so that charge's energy and levels aren't settled. The hybrid ran only on its structures, so a level beside a charge of 0 isn't settled here either.", "As the Fermi level rises through the gap, the defect's charge seems to go from +1 to 0. (+1/0) is shallow: no deeper state of its electron was found, and a hydrogen-like model with a calculated band mass of 0.28 free-electron masses binds it by under 0.01 eV. No negative state was found to be stable in the gap (though the crossing (+1/−1) lies only 0.18 eV inside the conduction band).", "Counting from the valence-band top, the study from r²SCAN's energies, in the same gap, has (+1/0) at 0.81 eV. Not all of that study's levels are settled.", "At a charge of +1, it has 5 Ge at 3.07 to 3.49 Å and 6 Ca at 3.61 to 3.81 Å, where Ca had 5 Ge at 3.13 to 3.56 Å and 6 Ca at 3.57 to 3.71 Å.", "The remaining notes are on the crystal's structure and ground state.", "At its size, the gap in r²SCAN is typically 20 to 40% too narrow, by our tests, and can be under half the real one."], "on_the_method": {"known_error": "Twenty donors' levels were 0.13 eV from measured ones on average, but the eight deeper than 0.1 eV were 0.3 off and the worst 1.2."}}, "run_times": {"this_property": ["Our DFT code, r²SCAN single point (12 atoms, 45 k-points): 31 s on 4 vCPUs (Intel Xeon).", "Our DFT code, HSE06 single point with band energies (12 atoms, 54 k-points, bands at 2 k-points): 3.1 min on 16 vCPUs (AMD EPYC).", "Our DFT code, r²SCAN single point with band energies (12 atoms, 72 k-points, bands at 4 k-points): 28 s on 4 vCPUs (Intel Xeon).", "Our DFT code, r²SCAN DFPT Γ-point phonons, permittivity and Born charges with their ground state (12 atoms, 108 k-points, further k-points of its own for the field's response): 2.1 min on 16 vCPUs (AMD EPYC).", "pydefect, finite-size charge corrections, 23 runs: 2 to 3 s each on 4 vCPUs (AMD EPYC), summing to 48 s.", "Its runs, timed or not, include those on the perfect crystal, and the semilocal search for the defect's structures."]}}